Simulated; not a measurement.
{"formula": "Mn2Ir5GaB2", "space_group": "P4/mbm", "property": "electric field gradients and quadrupole couplings", "method": {"name": "r²SCAN", "program": "dft", "known_error": "In our tests on 74 crystals, none a known magnet or with a U, 83 quadrupole couplings lay typically 10% from the measured ones, but small ones can be far off, and in four salts with nearly degenerate d orbitals Fe's Mössbauer splittings were mostly 1.6 to 3 times too large."}, "notes": ["Spin–orbit coupling is left out, which can move the gradients at and beside Ir. In our tests it moved some heavy elements' by next to nothing, and Bi's in Bi₂Se₃ by over half.", "The gradients are those of the magnetic state, whose order, uneven filling of the orbitals or slight distortion can give a site a gradient or an asymmetry that the structure's symmetry forbids. An NQR line leaves out the hyperfine field of that order, which would split it.", "The remaining notes are on the crystal's structure and ground state.", "r²SCAN can give a metal moments that are too large, or that the real one lacks, and can choose the wrong order."], "caution": "Some of these results are doubtful; see the notes after them.", "structure": {"cell": {"a": 9.366, "c": 2.905}, "sites": [["Mn", "4g", 0.1768, 0.6768, 0], ["Ir", "2c", 0, 0.5, 0.5], ["Ir", "8j", 0.0713, 0.2141, 0.5], ["Ga", "2a", 0, 0, 0], ["B", "4g", 0.3736, 0.8736, 0]], "relaxed_in": "r²SCAN", "starting_structure": "a calculated one from the Alexandria database"}, "values": {"sites": null}, "ground_state": {"method": "r²SCAN", "program": "dft", "energy_above_hull_meV_per_atom": 0, "magnetic_order": "antiferromagnetic"}, "notes_on_the_results": {"notes": ["The gradients are for atoms at rest. Vzz is the tensor's principal value of largest size, in 10²¹ V/m², and η its asymmetry. C_Q is the size of eQVzz/h, for ¹⁹¹Ir, which has spin 3/2 and Q = +816 mb (Stone, IAEA, INDC(NDS)-0833, 2021). A site's number counts its element's sites in the structure's order. None is given as a value, since a gradient at Ir didn't settle.", "At Ir1, Vzz = −8.63 at right angles to c and η = 0.05, so ¹⁹¹Ir has C_Q = 170 MHz and its NQR line at 85.1 MHz. A coarser mesh of k-points changes it by 11%.", "The gradient at Ir2 didn't settle, since its Vzz of about +4.56 changes by 1.69 on a coarser mesh of k-points.", "By Löwdin's projections, Ir1's d orbitals hold 7.95 electrons, and dxy + dx²−y² − (dxz + dyz)/2 − dz² is +0.24, with z along the axis of Vzz. These counts move charge from anions to cations, so they compare only between sites with like neighbours, and to about 0.03 electron. A positive imbalance makes Vzz more positive, but uneven p orbitals, which aren't counted, often outweigh it.", "Vzz at other sites: Mn −1.58, Ga +4.27, B +0.35.", "At another element's site that isn't called unsure, a coarser mesh of k-points may change the gradient by up to a quarter, or by 0.04 × 10²¹ V/m² where it is small."]}, "run_times": {"this_property": ["r²SCAN single point with electric field gradients, 2 runs (40 atoms, spin-polarised, 800 eV cutoff): 4.1 min (175 k-points) and 13 min (192 k-points) on 16 vCPUs.", "r²SCAN single point (40 atoms, 180 k-points, spin-polarised): 2.2 min on 16 vCPUs (AMD EPYC).", "Together these used 5.2 vCPU-hours."]}}